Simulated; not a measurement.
{"material": "YB12", "space_group": "Fm-3m (225)", "method": "Plane-wave PAW DFT in our DFT code, on a perfect, fully ordered crystal, which may really be disordered, or stable only at another pressure or temperature. The main method, r²SCAN, relaxed it at 0 K within its space group, and searched its primitive cell for a lower electronic or magnetic state. Its Fermi surface is in r²SCAN, PBEsol, LAK (the meta-GGA of Lebeda, Aschebrock and Kümmel), HSE06 and r²SCAN with spin–orbit coupling, all from that structure and any moments, with no further search. Spin–orbit coupling is left out unless it's named. The interpolated bands were cut into sheets at a row of energies, for a thermal mean at 295 K, and Chambers's formula was summed over the electrons' semiclassical orbits on them, without magnetic breakdown. Except in any section on phonons, the scattering isn't calculated. Every state is assumed to have either the same mean free path λ or the same relaxation time, whose size then cancels from the weak-field Hall coefficient.", "definitions": "The Hall tensor R is that of E = (R B) × J, and is negative for electrons. Its mean is a third of its trace. The Hall density is 1/|eR|, from that mean, and counts the carriers only for a single round pocket. ρλ is the resistivity times an equal path, and its mean is that of the mean conductivity. The Hall mobility is the size of the mean R over the mean resistivity, so in an anisotropic metal it mixes directions. It's left out where the anisotropy is extreme, or puts it above the mobility for every choice of axes. The ballistic conductance is per area of the named plane. x lies along a, y in the plane of a and b, and z at right angles to both.", "tests": "Our tests, as shares of a Hall tensor's largest component (or of 0.5e-10 m³/C, if that is more), for assumed scattering: in the main method, finer meshes and sheets moved about 4,000 metals' tensors at 0 K by a median 0.3%, about one in 100 by over 10%, and the worst by 56%. Our own sum over the triangles stands in for the orbits where the usual sheets failed, where ρλ differs over tenfold between directions, or where the tensors at 0 and 295 K lie very far apart. In PBEsol, VASP with BoltzTraP2 repeated 131 cells of up to 8 atoms within a median 2.5% for equal paths and 5% for equal times, though a tenth were over about 20% off, and the worst 73%. The finer settings moved the mean transverse magnetoresistance at 100 T nm by a median 0.3% of itself and up to 20%, where it's over 0.001%. HSE06's k-mesh is twice as coarse as the others', and neither it nor the phonons' meshes were tested.", "lab_check": "Our Hall coefficients missed their lab check, which was fixed beforehand for equal paths. In 15 nonmagnetic compounds at room temperature, two of them silicides and none an aluminide, the main method's differed from the measured ones by a median 59%, with one sign wrong, and 5 of 14 elements' signs were wrong too. For equal times the compounds' differed by 57%, with no sign wrong. With the phonons' own scattering they differed by 39%, with no sign wrong, in the 14 that gave a value. Most of the measurements are of films or were read off figures, and three doubtful ones were left out. Other studies of three of our worst misses, which we looked for only afterwards, differ from those used by up to tenfold and lie nearer to ours, so these figures may overstate our errors up to twofold.", "series": ["The B–Y system: Hall coefficients", "Crystals in Fm-3m with 12 B and 1 X in the primitive cell: Hall coefficients"], "with_the_phonons'_scattering": "Its phonons weren't calculated, so its stability is unchecked too.", "Hall_coefficient_at_295_K_for_assumed_scattering_1e-10_m3_C": {"r²SCAN": {"equal_mean_free_paths": -4.75, "equal_relaxation_times": -4.53}, "PBEsol": {"equal_mean_free_paths": -4.75, "equal_relaxation_times": -4.53}, "LAK": {"equal_mean_free_paths": -4.74, "equal_relaxation_times": -4.53}, "HSE06": {"equal_mean_free_paths": -4.75, "equal_relaxation_times": -4.56}, "r²SCAN with spin–orbit coupling": {"equal_mean_free_paths": -4.75, "equal_relaxation_times": -4.53}}, "its_mean_for_equal_paths": {"sign": "All 5 methods with a value have it negative, though they share that assumption.", "range_across_methods_1e-10_m3_C": 0.01, "as_percent_of_their_mean_size": 0.21}, "from_that_mean": {"r²SCAN": {"sign": "as of electrons", "Hall_density_1e22_per_cm3": 1.32, "Hall_density_per_atom": 0.106, "Hall_mobility_for_each_nm_of_path_cm2_V_s": 2.55}, "PBEsol": {"sign": "as of electrons", "Hall_density_1e22_per_cm3": 1.31, "Hall_density_per_atom": 0.106, "Hall_mobility_for_each_nm_of_path_cm2_V_s": 2.55}, "LAK": {"sign": "as of electrons", "Hall_density_1e22_per_cm3": 1.32, "Hall_density_per_atom": 0.106, "Hall_mobility_for_each_nm_of_path_cm2_V_s": 2.54}, "HSE06": {"sign": "as of electrons", "Hall_density_1e22_per_cm3": 1.32, "Hall_density_per_atom": 0.106, "Hall_mobility_for_each_nm_of_path_cm2_V_s": 2.54}, "r²SCAN with spin–orbit coupling": {"sign": "as of electrons", "Hall_density_1e22_per_cm3": 1.32, "Hall_density_per_atom": 0.106, "Hall_mobility_for_each_nm_of_path_cm2_V_s": 2.55}}, "by_band_in_r²SCAN_for_equal_paths": {"about": "The bands near the Fermi level, upwards in energy, but for those with next to no part. Two that a screw axis sticks together on a face of the zone count as one.", "bands": [{"percent_of_the_conductivity": 59.3, "part_of_the_mean_Hall_coefficient_1e-10_m3_C": -0.738}, {"percent_of_the_conductivity": 40.7, "part_of_the_mean_Hall_coefficient_1e-10_m3_C": -4.01}]}, "magnetoresistance": {"about": "The rise of the resistivity in a field, in % and to no finer than 0.001, for equal paths. It depends only on the field times the path. A mean is over fields and currents along x, y and z. These values have no lab check.", "transverse_mean": {"r²SCAN": {"100 T nm": 0.32, "1000 T nm": 14.0}, "PBEsol": {"100 T nm": 0.33, "1000 T nm": 15.0}, "LAK": {"100 T nm": 0.31, "1000 T nm": 14.0}, "HSE06": {"100 T nm": 0.31, "1000 T nm": 14.0}, "r²SCAN with spin–orbit coupling": {"100 T nm": 0.32, "1000 T nm": 14.0}}, "longitudinal_mean": {"r²SCAN": {"100 T nm": 0.16, "1000 T nm": 5.4}, "PBEsol": {"100 T nm": 0.16, "1000 T nm": 5.3}, "LAK": {"100 T nm": 0.16, "1000 T nm": 5.5}, "HSE06": {"100 T nm": 0.16, "1000 T nm": 5.4}, "r²SCAN with spin–orbit coupling": {"100 T nm": 0.16, "1000 T nm": 5.4}}}, "Fermi_surface": {"r²SCAN": {"rho_lambda_1e-16_ohm_m2": 18.6, "mean_speed_1e5_m_s": 10.9, "ballistic_conductance_1e15_S_m2": {"(001)": 0.358, "(110)": 0.408, "(111)": 0.417}}, "PBEsol": {"rho_lambda_1e-16_ohm_m2": 18.6, "mean_speed_1e5_m_s": 10.4, "ballistic_conductance_1e15_S_m2": {"(001)": 0.357, "(110)": 0.408, "(111)": 0.419}}, "LAK": {"rho_lambda_1e-16_ohm_m2": 18.7, "mean_speed_1e5_m_s": 11.1, "ballistic_conductance_1e15_S_m2": {"(001)": 0.359, "(110)": 0.408, "(111)": 0.416}}, "HSE06": {"rho_lambda_1e-16_ohm_m2": 18.7, "mean_speed_1e5_m_s": 12.1, "ballistic_conductance_1e15_S_m2": {"(001)": 0.359, "(110)": 0.408, "(111)": 0.417}}, "r²SCAN with spin–orbit coupling": {"rho_lambda_1e-16_ohm_m2": 18.6, "mean_speed_1e5_m_s": 10.9, "ballistic_conductance_1e15_S_m2": {"(001)": 0.358, "(110)": 0.408, "(111)": 0.417}}}, "at_0_K": {"Hall_coefficient_1e-10_m3_C": {"r²SCAN": {"equal_mean_free_paths": -4.74, "equal_relaxation_times": -4.53}}, "largest_change_of_a_component_with_finer_meshes_and_sheets_in_r²SCAN": {"equal_mean_free_paths": {"1e-10_m3_C": 0.003, "percent_of_the_largest_component": 0.1}, "equal_relaxation_times": {"1e-10_m3_C": 0.003, "percent_of_the_largest_component": 0.1}}}, "copper_calculated_likewise": {"Hall_coefficient_at_295_K_1e-10_m3_C": {"with_the_phonons'_scattering": {"r²SCAN": -0.399, "PBEsol": -0.389, "RPBE": -0.477}, "equal_mean_free_paths": {"r²SCAN": -0.357, "PBEsol": -0.358, "LAK": -0.35, "HSE06": -0.375}, "equal_relaxation_times": {"r²SCAN": -0.452, "PBEsol": -0.453, "LAK": -0.444, "HSE06": -0.472}}, "transverse_magnetoresistance_at_100_T_nm_percent": {"r²SCAN": 0.027, "PBEsol": 0.027, "LAK": 0.027, "HSE06": 0.028}}, "structure_in_r²SCAN": {"conventional_cell": {"lengths_A": [7.4894, 7.4894, 7.4894], "angles_deg": [90.0, 90.0, 90.0]}, "primitive_vectors_A": [[0.0, 3.7447, 3.7447], [3.7447, 0.0, 3.7447], [3.7447, 3.7447, 0.0]], "fractional_sites": [["Y", 0.0, 0.0, 0.0], ["B", 0.8377, 0.5, 0.5], ["B", 0.5, 0.8377, 0.1623], ["B", 0.5, 0.1623, 0.8377], ["B", 0.1623, 0.5, 0.5], ["B", 0.5, 0.8377, 0.5], ["B", 0.1623, 0.5, 0.8377], ["B", 0.8377, 0.5, 0.1623], ["B", 0.5, 0.1623, 0.5], ["B", 0.5, 0.5, 0.8377], ["B", 0.8377, 0.1623, 0.5], ["B", 0.1623, 0.8377, 0.5], ["B", 0.5, 0.5, 0.1623]]}, "run_times": ["r²SCAN relaxation of the crystal, with a search for lower electronic states, in our DFT code (13 atoms): 23 s on 32 vCPUs (AMD EPYC).", "r²SCAN Fermi sheets at 295 K, with their orbits in a magnetic field, in our DFT code (13 atoms): 47 s on 16 vCPUs (Intel Xeon).", "r²SCAN Fermi sheets at 0 K, with their orbits in a magnetic field, in our DFT code, 2 runs (13 atoms): 12 to 21 s each on 16 vCPUs (Intel Xeon).", "PBEsol Fermi sheets at 295 K, with their orbits in a magnetic field, in our DFT code (13 atoms): 33 s on 16 vCPUs (AMD EPYC).", "LAK Fermi sheets at 295 K, with their orbits in a magnetic field, in our DFT code (13 atoms): 25 s on 16 vCPUs (AMD EPYC).", "HSE06 Fermi sheets at 295 K, with their orbits in a magnetic field, in our DFT code (13 atoms): 146 s on 16 vCPUs (Intel Xeon).", "r²SCAN with spin–orbit coupling Fermi sheets at 295 K, with their orbits in a magnetic field, in our DFT code (13 atoms): 50 s on 16 vCPUs (Intel Xeon)."]}